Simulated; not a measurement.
{"formula": "Hf3Pd2Cu2As4", "space_group": "Pm", "property": "orbital make-up of the electronic states", "method": {"name": "r²SCAN, with Löwdin's projections of the states", "program": "our DFT code", "known_error": "In our tests on 61 crystals, our DFT code and VASP agreed within 0.05 eV on a centre and 1 point on a share nine times in ten, but another choice of orbitals often changes a share by 10 to 60% of itself, and typically moves a centre by 0.1 eV, or by 0.3 for an early metal's d and 0.7 for a metal's p."}, "notes": ["Our DFT code projects the states on free atoms' orbitals, made orthogonal by Löwdin's method, and our own script averages over energy, so counts and shares are approximate.", "A shell's centre is the mean energy of the middle 80% of its filled states, over all its element's atoms, and its marks are the means around their 10% and 90% points. Its count includes its share of the bonds, so a formally empty shell has one too.", "Energies are from the Fermi level, and states are counted down to −12 eV, or −17 for Hf 5d, As 4s and As 4p. A shell may have gaps between its marks, so its centre is a mean and needn't be a level. Weight in a distant band can pull a mark far out, and the centre too.", "Densities of states are of both spins, and are converged to about 5%, except beside narrow peaks and in dips. Those at the Fermi level are averaged over about 0.1 eV, so beside a steep edge they take in its tail.", "The rest of the states lies in shells that aren't named, such as most elements' outer s, or in no orbital, as between the atoms. Most metals' empty p shells aren't projected on, so their neighbours' counts and shares take in part of that weight.", "These states are calculated without spin–orbit coupling, which would split Hf 5d."], "structure": {"cell": {"a": 6.502, "b": 3.859, "c": 7.641, "beta": 91.14}, "sites": [["Hf", "1a", 0, 0, 0], ["Hf", "1a", 0.4988, 0, 0.1363], ["Hf", "1b", 0.5813, 0.5, 0.4879], ["Pd", "1a", 0.8912, 0, 0.3858], ["Pd", "1b", 0.1945, 0.5, 0.2542], ["Cu", "1a", 0.4112, 0, 0.7507], ["Cu", "1b", 0.6557, 0.5, 0.8613], ["As", "1a", 0.287, 0, 0.4542], ["As", "1a", 0.7955, 0, 0.6997], ["As", "1b", 0.2841, 0.5, 0.9219], ["As", "1b", 0.7908, 0.5, 0.17]], "relaxed_in": "r²SCAN", "starting_structure": "a calculated one from the Open Quantum Materials Database"}, "values": {"filled_shells": {"Hf 5d": {"electrons_per_atom": 3.1, "centre_eV": -3.32, "lower_mark_eV": null, "upper_mark_eV": -0.5}, "Pd 4d": {"electrons_per_atom": 9.2, "centre_eV": -3.86, "lower_mark_eV": -5.7, "upper_mark_eV": -1.9}, "Cu 3d": {"electrons_per_atom": 9.7, "centre_eV": -3.91, "lower_mark_eV": -5.2, "upper_mark_eV": -2.6}, "As 4s": {"electrons_per_atom": 1.5, "centre_eV": -12.3, "lower_mark_eV": -13.3, "upper_mark_eV": -7.3}, "As 4p": {"electrons_per_atom": 3.8, "centre_eV": -4.42, "lower_mark_eV": -6.8, "upper_mark_eV": -1.5}}, "states_at_the_fermi_level_per_eV_per_atom": 0.37, "mean_states_per_eV_per_atom_in_ranges_from_the_fermi_level": {"−1.5 to 0 eV": 0.34, "−0.3 to 0 eV": 0.4, "0 to 0.3 eV": 0.36, "0 to 1.5 eV": 0.48}, "shares_at_the_fermi_level_percent": {"Hf 5d": 59, "As 4p": 15, "Pd 4d": 12, "Cu 3d": 5, "As 4s": 2, "the rest": 9}, "states_at_the_fermi_level_per_eV_per_atom_of_its_element": {"Hf 5d": 0.78, "Pd 4d": 0.24, "Cu 3d": 0.095, "As 4s": 0.016, "As 4p": 0.15}}, "ground_state": {"method": "r²SCAN", "program": "our DFT code", "energy_above_hull_meV_per_atom": 73, "magnetic_order": "none"}, "notes_on_the_results": {"notes": ["Part of Hf 5d lies far down, among the s bands, which pull its lower mark down to −8.7 eV, so that isn't given as a value.", "Within 1.5 eV of the Fermi level the density of states, per eV and atom and averaged over about 0.1 eV, is highest (0.68) at −1.40 eV. Within 1.5 eV of the Fermi level it is lowest (0.11) at −0.65 eV."]}, "run_times": {"this_property": ["Our DFT code, r²SCAN single point with density of states (11 atoms, 270 k-points, 1,530-point k-mesh for the density of states): 2.8 min on 16 vCPUs (Intel Xeon)."]}}